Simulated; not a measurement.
{"fragment": "SiHF3", "formula": "SiHF3", "face": "NbSi₂(10-12)", "about": "Part of a network of reactions for the thermal atomic layer deposition of NbSi2 on itself. The slab was cut from the crystal at rev-vdW-DF2's lattice (a = 4.810, c = 6.607 Å), and is 7.6 Å thick, with its lowest 52% of atoms held and Si outermost. In rev-vdW-DF2 it had the lowest surface energy, by only 1 to 3%, of 24 endings of 6 low-index faces that aren't polar, each in its smallest cell, at chemical potentials midway between those of the film's equilibria with its two neighbouring solids. In rev-vdW-DF2's tests of this slab with Cl, CO and an adatom, a finer k-mesh than the energies' moved an energy of adsorption by up to 0.006 eV (0.5%), a wider cell (where the site was the same) by 0.01 eV (1.0%), and more held layers by 0.03 eV (2.5%), where the percentages are of those energies' mean size.", "method": "Plane-wave PAW DFT. rev-vdW-DF2 made the structures and vibrations, from starts that learned potentials proposed, and r²SCAN+rVV10, optB88-vdW and RPBE are single points on those structures. optB88-vdW is close kin to rev-vdW-DF2, so their agreement shows little, and RPBE has no dispersion, so it binds large fragments too weakly. A star marks what is adsorbed. Each fragment is alone in its cell on a clean face, where a film that grows is crowded and rough. Energies are electronic, with no zero-point energy unless they say so. The slab is Nb27Si60, with its lowest 45 atoms held, in a cell of 1.53 nm² by 25 Å, with a dipole correction. Its k-mesh is 2×2 shifted for structures and 3×3 shifted for energies, which are extrapolated from a Gaussian smearing of 0.2 eV. Each energy had a search for lower electronic states. rev-vdW-DF2's also tested for a magnet, and the other methods have spin only where it found one. Free molecules and solids were relaxed in rev-vdW-DF2 too, in cells and meshes of their own, and each method has one cutoff for them and the slab. Atoms count as bonded within 1.22 times the sum of their covalent radii plus 0.1 Å, and hollows of different stacking aren't told apart. Wavenumbers are with the slab held still, so by the reduced mass the stretch of a bond to one of its atoms is too low, by up to about half where that atom is much the lighter.", "search": "The learned potential PET-MAD relaxed 56 starts, which were made by bringing the free molecule down onto the face, and as that could put its centre on the slab, 48 more that were docked. It then tried 32 changes to the lowest. Another learned potential relaxed 96 more starts. DFT relaxed 5 of the proposed structures.", "known_errors": ["Against 9 binding energies of H, O and small molecules on Ru, Rh and Ir, derived from measurements, the mean absolute error was 0.33 eV (29% of the mean size) in rev-vdW-DF2, 0.49 (43%) in r²SCAN+rVV10, 0.33 (29%) in optB88-vdW and 0.29 (25%) in RPBE. In rev-vdW-DF2, all of them were too strong. RPBE's error is mostly that of NH₃ and two alkanes, which it binds too weakly or not at all. In rev-vdW-DF2, 7 differences between them of over 0.2 eV (0.61 on average) were 25% off, and 100% had the right sign. So rev-vdW-DF2 missed our pass mark (0.2 eV and 25%, with differences under 50% off and 85% right in sign). Trends between faces are barely tested. No measured case had a halogen, a precursor or a large ligand, or was on Mo or a compound.", "A random 75 early fragments were searched again, about three times as hard and from another seed. In rev-vdW-DF2 that found a state over 0.1 eV lower (3% of a mean formation energy) in 6 of them, by at most 0.8 eV. The larger ones among them had had about 50 to 65 starts on PET-MAD, where later ones have 112."], "first_starts_that_became_something_else_on_PET-MAD": {"SiF3* + H*": 2}, "adsorption_energy_eV": {"reaction": "SiHF3(g) → SiHF3*", "rev-vdW-DF2": -0.23, "r²SCAN+rVV10": -0.26, "optB88-vdW": -0.3, "RPBE": 0.07, "range": "0.37 eV, 172% of their mean size (0.07 eV without RPBE)", "signs": "differ, but only by RPBE's"}, "formation_energy_eV": {"reaction": "3 HF(g) + SiH4(g) → SiHF3* + 3 H2(g)", "rev-vdW-DF2": -4.14, "r²SCAN+rVV10": -4.41, "optB88-vdW": -4.37, "RPBE": -3.45, "range": "0.96 eV, 23% of their mean size (0.27 eV without RPBE)", "signs": "agree"}, "desorption": {"about": "Whole, by detailed balance with an ideal gas, assuming that every collision sticks with no barrier, on 15 sites a nm². It may react sooner. The adsorbate's atoms vibrate harmonically on a rigid slab, with imaginary modes and those under 50 cm⁻¹ raised to that, which understates the entropy of what is loosely bound.", "°C": [200, 300, 400], "rev-vdW-DF2_zero_point_change_on_adsorbing_eV": 0.02, "free_energy_of_adsorption_at_10_Pa_eV": {"rev-vdW-DF2": [0.86, 1.08, 1.29], "r²SCAN+rVV10": [0.84, 1.05, 1.26], "optB88-vdW": [0.79, 1.01, 1.22]}, "log10_rate_constant_per_s": {"rev-vdW-DF2": [13.1, 13.4, 13.5], "r²SCAN+rVV10": [12.9, 13.1, 13.3], "optB88-vdW": [12.4, 12.7, 13.0], "range": [0.7, 0.7, 0.5]}, "unbound_at_this_structure_or_too_weakly_bound_for_a_rate_in": ["RPBE"]}, "in_rev-vdW-DF2": {"bonded": "no bond to the slab", "bonds_to_the_slab_Å": "none, and the nearest contact is 3.42 Å", "own_bonds_Å": {"F1–Si2": 1.59, "Si2–H3": 1.47, "Si2–F4": 1.59, "Si2–F5": 1.58}, "bader_charge_e": -0.05, "bader_charges_e": {"F1": -0.86, "Si2": 3.15, "H3": -0.65, "F4": -0.86, "F5": -0.84}, "work_function_eV": {"clean": 4.98, "with_it": 5.05}, "largest_move_of_a_slab_atom_Å": 0.01, "wavenumbers_cm-1": "16 18 31 37 38 43 288 291 396 797 800 807 933 948 2293", "structure_Å": "F1 0.00 0.00 2.63; Si2 1.47 0.31 3.14; H3 2.42 -0.70 2.67; F4 1.87 1.76 2.62; F5 1.44 0.36 4.72"}, "doubts": ["Some of these results are doubtful; see the notes after them."], "notes_on_the_results": {"doubts": ["In DFT 2 of its 5 starts didn't stay whole, and the lowest of those became SiF3* + H*, so this minimum may be a high and short-lived one, whose energy is no guide to how strongly the face binds it."]}, "run_times": ["a search for a fragment's poses with the learned potential PET-MAD (92 atoms): 346 s on 16 vCPUs (AMD EPYC).", "relaxations with a learned potential, and not DFT (92 atoms): 15 s on one shared H100.", "rev-vdW-DF2 relaxation of a slab, 6 runs (87 to 92 atoms): 33 to 211 s each on 16 vCPUs (AMD EPYC).", "rev-vdW-DF2 single point on a slab, with a search for lower electronic states, 3 runs (87 to 92 atoms): 16 to 188 s each on 16 vCPUs (AMD EPYC).", "r²SCAN+rVV10 single point on a slab, with a search for lower electronic states, 2 runs (87 to 92 atoms): 89 to 115 s each on 16 vCPUs (AMD EPYC).", "optB88-vdW single point on a slab, with a search for lower electronic states, 2 runs (87 to 92 atoms): 48 to 51 s each on 16 vCPUs (AMD EPYC).", "RPBE single point on a slab, with a search for lower electronic states, 2 runs (87 to 92 atoms): 24 to 34 s each on 16 vCPUs (AMD EPYC).", "rev-vdW-DF2 force constants of an adsorbate by finite differences in the DFT code (92 atoms): 435 s on 16 vCPUs (AMD EPYC)."]}